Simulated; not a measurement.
{"film": "Al3Sc", "face": "Al₃Sc(111)", "precursor": "Sc(N(CH3)2)3", "co_reactants": ["Al(CH3)3", "H2"], "about": "A calculated cycle of thermal atomic layer deposition (ALD), in growth on one face of the film itself, so it says nothing of nucleation on another material. Its values are calculated, and use a measurement only where they say so. The precursor and the process may never have been tried, and volatility wasn't calculated. * marks an adsorbed species, (g) a gas and (s) a solid. Formulas show which atoms are joined, and no multiple bonds.", "caveat": "In rev-vdW-DF2's tests of this slab with Cl, CO and an adatom, a finer k-mesh than the energies' moved an energy of adsorption by up to 0.03 eV (2.3%), a wider cell (where the site was the same) by 0.04 eV (2.8%), and more held layers by 0.11 eV (7.6%), where the percentages are of those energies' mean size.", "series": ["Thermal ALD on Al₃Sc(111) with Al(CH3)3 and then H2, in which the metal's precursor changes", "Thermal ALD on Al₃Sc(111) from Sc(N(CH3)2)3, in which the co-reactant changes", "Thermal ALD from Sc(N(CH3)2)3 and Al(CH3)3 and then H2, in which the film or its face changes"], "conditions": "Sc(N(CH3)2)3 at 10 Pa for 2 s, then Al(CH3)3 at 100 Pa for 10 s, then H2 at 100 Pa for 10 s, each followed by 5 s in vacuum. Single Sc(N(CH3)2)3 units are in equilibrium with larger molecules, which are taken to land as such units with no barrier. Single Al(CH3)3 units are in equilibrium with larger molecules, which are taken to land as such units with no barrier.", "method": {"slab": "The slab was cut from the crystal at rev-vdW-DF2's lattice (a = 4.094 Å), and is 7.3 Å thick, with its lowest 50% of atoms held and Al and Sc outermost. In rev-vdW-DF2 it had the lowest surface energy of 9 endings of 5 low-index faces that aren't polar, each in its smallest cell, at chemical potentials midway between those of the film's equilibria with its two neighbouring solids.", "dft": "Plane-wave PAW DFT in our DFT code. Each adsorbed fragment and each step was calculated alone on a slab about 11 to 14 Å wide. Learned potentials proposed poses and paths, and rev-vdW-DF2 gave the structures and the adsorbates' harmonic vibrations. r²SCAN+rVV10, optB88-vdW and RPBE are single points on those. optB88-vdW is close kin to rev-vdW-DF2, so their agreement shows little. RPBE has no dispersion, and can leave a molecule unbound on those structures, which acts as a false barrier to its landing, so its kinetics means little for bulky precursors.", "network": "The steps were listed by rule: the loss of each ligand, the scissions of small fragments, chosen transfers of H and of ligands, and the ways to volatile products. A step outside that list may be faster. A metal complex or silane that any of our cycles doses is taken only in the pose in which it lands, even where a step makes it on the face. Some have a form that is lower by 0.2 to about 2 eV, so such a step can be far too slow. A larger ligand breaks down only by the one or two routes that a rough search with the learned potential PET-MAD found easiest, and takes H in one order. That choice matters: for one Ru precursor, adding other cycles' carbon fragments cut the growth 7 to 600 times, and the precursor's own deposition thousands of times. The co-reactant by itself runs on all this cycle's steps, which depend on the precursor's ligands, so its own deposit, and whether growth counts as self-limited, can differ greatly between cycles on one face.", "rates": "Harmonic transition-state theory, on the adsorbates' own modes less a saddle's lowest, with those under 50 cm⁻¹ raised to that, and ideal gases with their full entropy. There's no tunnelling, and equivalent paths count once. Diffusion and a molecule's landing in its adsorbed state are assumed to have no barrier. An atom joins or leaves a solid, with no barrier, as a bare adatom. On a flat face a lone one usually lies well above the solid, so the last ligand may leave more easily at a real step or island. A metal atom can also do so with one of the face's O, as at a kink, and in a further run with one halogen. Either can give etching, which may or may not be real. Where DFT's layers of a compound film's own elements, or of Al or Zn, gather into islands, atoms also pass straight between those and the solids, which can speed etching as well as growth, though a step's values are a lone adatom's. Other atoms first have to leave theirs.", "simulation": "Our own mean-field rate equations, with 15 sites a nm² and nothing fitted to measurements, ran from the clean face for up to 100 cycles. Residues can go on building up for thousands, so even a growth that isn't marked as still changing may later fall, or stop. By-products never return, one with a metal, Si or B but no C or H leaves no faster than its vapour pressure in that functional allows (where it isn't also a reactant, and the calculated solids and 100 Pa of O2 can make it up; RPBE's is often many powers of ten above the others', and can give false etching), and the face keeps its structure. In a cycle, residues stay on top and block the face, and a solid that their chemical potentials favour is only noted. The precursor was also run by itself, on the steps that all its cycles on this face share, and once more with its metal's carbides, nitrides, oxides and phosphides free to grow and one atomic layer of the film within reach. Any carbon of its own can also become graphite, with no barrier, in a third such run, and in no other. In those three its own O, and its N except on a nitride, are crowded as its other fragments are. No other solid has a surface of its own, so the model can miss the growth of an oxide that ends a real window. The cycles ended sooner only where they repeated exactly, or were very slow to integrate. Any others are marked as still changing if their deposit varied by over 5% plus 0.005 atoms a nm² in the last 30, unless they swing. A swing's mean can depend on the time steps. The metal and each calculated compound of the film's two elements can grow, with no barrier to nucleation or to mixing, though a bare metal atom reaches a compound only through its pure solid, and one atomic layer of the earlier film can react in each cycle, or in the whole of a reactant's run by itself. Many windows rest on that depth. Bare foreign adatoms that are under 1e-20 a site name no solid, unless the face also holds islands of them, or bare carbon chains.", "crowding": "A fragment's binding weakens as in DFT's layers of it, or of one with the same two or more atoms other than H, and steeply beyond the densest, which a small cell can make too sharp for a large ligand. Any other, and NH3, is raised by the layer's spreading pressure times its van der Waals footprint, and if it's volatile by at most its binding. Any attraction in DFT's layers is left out, unless single atoms gather into islands. A gas with a calculated vapour pressure counts as volatile above 1e-4 Pa, a sharp switch that can itself start or stop the growth. Only this cycle's own layers lend their curves, so another cycle on this face may crowd the same fragment differently. A molecule that may lie on top of the layer takes almost no room, so one that evaporates slowly can pile up past a layer. A metal complex's saddle is raised as its reactants are, and any other by the mean of its two sides. There are no hydrogen bonds between unlike species, so NH3 and H2O are hindered too much. In 5678 of our rev-vdW-DF2 calculations of a fragment or a saddle in a layer of another, made after this rule was chosen, the mean rise was 0.52 eV, and 0.80 eV by this rule, whose mean error was 0.50 eV (77% of the rises' mean size). 40% of those layers were of O, CO, Cl or F, and 75% on pure metals. A full layer can jam, since a step's products need their whole size in it, which can give a false lack of growth. Growth can be very sensitive to those sizes: making one residue 7% smaller cut one cycle's a hundredfold, and giving fragments that differ only in H their own sizes, in place of one, moved some onsets by over 200 K, in several functionals alike. The model also assumes that H crowds only H, that bare metal atoms crowd only each other, that a co-reactant's own O, N, halogen, Si, B, Al or Zn species crowd only each other (but for O beside a halide or oxide precursor), and that all the rest crowd each other. In DFT's layers those groups do crowd each other. The assumption stands in for a real layer's defects and for reactions on top of it, so the groups' amounts can add up to more than a real face holds. One further run has a single group. Where a layer was calculated in two cells, and its lone fragment binds more strongly in the wider one than in the narrower, that gain is left out, as is any smaller repulsion."}, "checks_against_measurements": ["This model missed our pass mark against published processes (70% of each outcome right, and temperatures within 50 K, better than guessing their median and 75% in order). So did an earlier version, whose cases guided its changes. It ran at its own doses, on flat faces, and is fitted to no case, but wasn't built blind to any. Growth counted, self-limited or not, at any temperature that the paper tried, unless one foreign solid stayed favoured. The figures are rev-vdW-DF2's. Its new cases are too few for a pass. Of 6 processes that grew the metal, it grew it in 3, but all of those are just old cases with one more dose. In 6 that grew an oxide or a nitride, it grew no metal, but nothing else either. For 7 precursors, its temperatures of decomposition were a mean 219 K from the published ones (42% of the absolute temperature; +162 K with its sign), or 120 K (23%; +40 K) if their carbon can become graphite, against 85 K for guessing their median. Many of the published ones are only upper bounds, and one is disputed. On the old cases, which are no test of the changes, it grew the metal in 19 of the 24 that did (RPBE in 4, and rev-vdW-DF2 in 2 if every adsorbate crowds every other), and wrongly in 3 of the 11 that didn't. It was off by 78 K (16%; +58 K) in 18 lowest reported temperatures of growth, against 47 K for guessing, and by 267 K (50%; +255 K) in 8 of decomposition, or 126 K (24%; +37 K) with graphite, against 86 K. Temperatures outside 50 to 650 °C count as those ends, and without graphite 9 of the 15 precursors didn't decompose below 650 °C. Most of the processes that grew the metal burn the ligands of Ru, Rh or Ir, and none confirms the model's growth from a chloride, or of a silicide or an aluminide.", "Against the tabulated enthalpies of 26 whole reactions of 12 precursors (halides, carbonyls and RuO₄), for each molecule of precursor, the mean absolute error was 1.57 eV (47% of the mean size) in rev-vdW-DF2, 1.59 (47%) in r²SCAN+rVV10, 1.94 (57%) in optB88-vdW and 1.76 (52%) in RPBE. Every one was too far uphill in every method, so the methods' spread doesn't show this error. VASP repeated three of them in all but RPBE, and was a further 0.05 to 0.36 eV uphill (2% to 13% of the error). In rev-vdW-DF2, 93 differences between them of over 0.3 eV (5.1 on average) were 15% off, and 95% had the right sign. So rev-vdW-DF2 missed our pass mark (0.5 eV and 15%). For 3 that burn two precursors' ligands, the mean absolute error was 5.53 eV (8.9% of the mean size) in rev-vdW-DF2, 4.46 (7.1%) in r²SCAN+rVV10, 5.67 (9.1%) in optB88-vdW and 4.88 (7.8%) in RPBE. So rev-vdW-DF2 missed our pass mark (the same).", "Against 15 barriers of small molecules on Ru, Rh, Ir and NiAl, derived from measurements (three are those of functionals that match molecular beams, one of them RPBE), the mean absolute error was 0.41 eV (46% of the mean size) in rev-vdW-DF2, 0.50 (55%) in r²SCAN+rVV10, 0.35 (39%) in optB88-vdW and 0.16 (18%) in RPBE. On average rev-vdW-DF2 put the 7 from the gas 0.56 eV (77%) too low, the 5 splittings on the surface 0.29 eV (31%) too low and the 3 recombinations 0.28 eV (22%) too high. In rev-vdW-DF2, 29 differences between them of over 0.2 eV (0.87 on average) were 58% off, and 86% had the right sign. So rev-vdW-DF2 missed our pass mark (0.2 eV and 25%, with differences under 50% off and 85% right in sign). RPBE met it. Trends between faces are barely tested. No measured case had a halogen, a precursor or a large ligand, or was on Mo or a silicide.", "Against 9 binding energies of H, O and small molecules on Ru, Rh and Ir, derived from measurements, the mean absolute error was 0.33 eV (29% of the mean size) in rev-vdW-DF2, 0.49 (43%) in r²SCAN+rVV10, 0.33 (29%) in optB88-vdW and 0.29 (25%) in RPBE. In rev-vdW-DF2, all of them were too strong. RPBE's error is mostly that of NH₃ and two alkanes, which it binds too weakly or not at all. In rev-vdW-DF2, 7 differences between them of over 0.2 eV (0.61 on average) were 25% off, and 100% had the right sign. So rev-vdW-DF2 missed our pass mark (0.2 eV and 25%, with differences under 50% off and 85% right in sign). Trends between faces are barely tested. No measured case had a halogen, a precursor or a large ligand, or was on Mo or a compound."], "this_network": {"fragments": 60, "steps": {"with a saddle": 97, "with no saddle on their lowest proposed path": 1}, "layers": 15}, "how_steps_are_given": "Each functional's list is the reaction energy and the barrier (electronic, in eV), and log10 of the rate constant per second at 200, 300 and 400 °C. All are for the bare face, and count from reactants that lie apart, so crowding changes them. A rate is the constant times each reactant's coverage, and a landing's is for one site at its dose's pressure. The bonds and the prefactor are rev-vdW-DF2's, and the prefactor goes with the electronic barrier at 300 °C. The lists of fastest steps rank only scissions, chosen transfers and desorption, and not additions or most other reverse steps, which may be faster.", "cycle": {"simulation": "rev-vdW-DF2's at 400 °C", "outcome": "the cycles deposit an excess of the co-reactant's metal, with solid AlN favoured; the co-reactant by itself, from the clean face, goes on depositing its own metal", "route": "A closed route for one unit of film, which doesn't run at any useful rate. It's pieced together from the commonest steps in any of that simulation's cycles, with a preference for taking up a co-reactant and for ordinary by-products. On balance this route takes up no H2.", "net": {"reaction": "Sc(N(CH3)2)3(g) + 3 Al(CH3)3(g) → Al3Sc(s) + 3 CH3NCH2(g) + 9/2 C2H4(g) + 6 H2(g)", "electronic energy, and free energy at 200, 300 and 400 °C with each gas at 1 bar, in eV": {"rev-vdW-DF2": [7.19, 0.97, -0.08, -1.14], "r²SCAN+rVV10": [8.21, 1.99, 0.94, -0.12], "optB88-vdW": [7.61, 1.39, 0.34, -0.71], "RPBE": [6.88, 0.65, -0.4, -1.45]}, "agreement": "The functionals disagree on the sign at 300 °C, where they differ by up to 1.34 eV, or 305% of its mean size.", "by_other_methods": {"about": "Enthalpy at 298 K, partly from measurement. The gases and the solid's free atoms are in each method, in Gaussians, with rev-vdW-DF2's vibrations. The atoms condense by their elements' measured enthalpies of sublimation (CRC Handbook, 2000), and a compound forms from its elements in rev-vdW-DF2. It has no spin–orbit coupling, whose lowering of a heavy atom would put deposition further downhill. No rate or simulation uses it. Against the tabulated enthalpies of 12 reductions of gaseous halides and oxides by H₂, the mean absolute error was 0.46 eV (20% of the mean size) in ωB97M-V, 0.55 (23%) in ωB97M(2) and 0.35 (15%) in CCSD(T). So ωB97M-V missed our pass mark (0.5 eV and 15%). On the 26 reactions by which the slabs' methods were checked, the mean absolute error was 0.72 eV (21% of the mean size) in ωB97M-V, 0.85 (25%) in ωB97M(2) and 0.32 (9.4%) in CCSD(T). On the 3 that burn ligands, the mean absolute error was 1.68 eV (2.7% of the mean size) in ωB97M-V, 1.68 (2.7%) in ωB97M(2) and 0.32 (2.1%) in CCSD(T) (on the 1 that gave a value). No scored case had Rh or Ir.", "enthalpy_at_25_°C_eV": {"CCSD(T)": 6.51, "ωB97M-V": 6.9, "ωB97M(2)": 6.81}}}, "doses": [{"dose": "Sc(N(CH3)2)3", "sum": "Sc(N(CH3)2)3(g) + 3 Al* → Al3Sc(s) + 3 CH3NCH2(g) + 3/2 H2(g)", "steps": [{"step": "Sc(N(CH3)2)3(g) → Sc(N(CH3)2)3*", "rev-vdW-DF2": [-2.76, 0.0, -2.1, 0.1, 1.5], "r²SCAN+rVV10": [-2.94, 0.0, -3.2, -0.9, 0.7], "optB88-vdW": [-2.93, 0.0, -3.0, -0.7, 0.9], "RPBE": [-0.75, 0.0, 3.2, 2.7, 1.9]}, {"step": "Sc(N(CH3)2)3* → Sc(CH3NCH2)(N(CH3)2)2* + H*", "rev-vdW-DF2": [-0.02, 0.75, 6.7, 7.8, 8.6], "r²SCAN+rVV10": [-0.12, 0.79, 6.2, 7.4, 8.3], "optB88-vdW": [0.06, 0.81, 6.0, 7.3, 8.1], "RPBE": [0.18, 0.91, 5.0, 6.4, 7.4], "bonds_at_the_saddle": "C–H 1.75 Å", "log10_prefactor": 14.4}, {"step": "Sc(CH3NCH2)(N(CH3)2)2* → Sc(N(CH3)2)2* + CH3NCH2*", "rev-vdW-DF2": [-0.26, 0.42, 8.5, 9.3, 9.9], "r²SCAN+rVV10": [-0.31, 0.44, 8.3, 9.1, 9.7], "optB88-vdW": [-0.23, 0.44, 8.4, 9.2, 9.8], "RPBE": [-0.18, 0.24, 10.4, 10.9, 11.2], "bonds_at_the_saddle": "Sc–N 3.30 Å", "log10_prefactor": 13.0}, {"step": "Sc(N(CH3)2)2* → Sc(CH3NCH2)(N(CH3)2)* + H*", "rev-vdW-DF2": [-0.03, 0.82, 5.8, 7.1, 8.0], "r²SCAN+rVV10": [-0.05, 0.89, 5.1, 6.5, 7.5], "optB88-vdW": [-0.02, 0.86, 5.4, 6.7, 7.7], "RPBE": [0.16, 0.94, 4.5, 6.0, 7.1], "bonds_at_the_saddle": "C–H 1.78 Å", "log10_prefactor": 14.3}, {"step": "Sc(CH3NCH2)(N(CH3)2)* → Sc(N(CH3)2)* + CH3NCH2*", "rev-vdW-DF2": [0.2, 1.0, 1.9, 3.8, 5.1], "r²SCAN+rVV10": [0.15, 1.1, 0.8, 2.9, 4.3], "optB88-vdW": [0.24, 1.0, 1.9, 3.8, 5.1], "RPBE": [0.24, 1.03, 1.6, 3.6, 4.9], "bonds_at_the_saddle": "Sc–C 2.81 Å", "log10_prefactor": 12.6}, {"step": "Sc(N(CH3)2)* → Sc(CH3NCH2)* + H*", "rev-vdW-DF2": [0.01, 0.9, 4.7, 6.2, 7.2], "r²SCAN+rVV10": [0.04, 1.02, 3.5, 5.2, 6.4], "optB88-vdW": [0.01, 0.91, 4.6, 6.1, 7.1], "RPBE": [0.17, 0.99, 3.8, 5.4, 6.6], "bonds_at_the_saddle": "C–H 1.86 Å", "log10_prefactor": 14.1}, {"step": "Sc(CH3NCH2)* → Sc* + CH3NCH2*", "rev-vdW-DF2": [0.44, 0.98, 2.2, 4.0, 5.3], "r²SCAN+rVV10": [0.44, 1.04, 1.6, 3.5, 4.8], "optB88-vdW": [0.45, 0.96, 2.4, 4.2, 5.4], "RPBE": [0.53, 1.08, 1.2, 3.1, 4.5], "bonds_at_the_saddle": "Sc–N 2.21 Å", "log10_prefactor": 12.6}, {"step": "CH3NCH2* → CH3NCH2(g)", "times": "3", "rev-vdW-DF2": [2.03, 2.03, -3.4, 0.2, 2.8], "r²SCAN+rVV10": [2.21, 2.21, -5.3, -1.3, 1.4], "optB88-vdW": [2.06, 2.06, -3.7, 0.0, 2.6], "RPBE": [1.06, 1.06, 6.9, 8.8, 10.0], "log10_prefactor": 18.1}, {"step": "2 H* → H2*", "times": "3/2", "note": "Its top is the highest of several saddles.", "rev-vdW-DF2": [0.59, 1.05, 2.3, 4.3, 5.6], "r²SCAN+rVV10": [0.71, 1.14, 1.3, 3.5, 4.9], "optB88-vdW": [0.6, 1.1, 1.8, 3.8, 5.2], "RPBE": [0.52, 1.03, 2.5, 4.4, 5.8], "bonds_at_the_saddle": "H–H 1.01 Å", "log10_prefactor": 13.5}, {"step": "H2* → H2(g)", "times": "3/2", "rev-vdW-DF2": [0.28, 0.28, 11.8, 12.1, 12.3], "r²SCAN+rVV10": [0.3, 0.3, 11.5, 11.9, 12.2], "optB88-vdW": [0.27, 0.27, 11.9, 12.2, 12.4], "RPBE": [0.09, 0.09, 13.0, 13.1, 13.1], "log10_prefactor": 14.6}, {"step": "Sc* → Sc(s)", "reaction_energy_eV": {"rev-vdW-DF2": -0.43, "r²SCAN+rVV10": -0.4, "optB88-vdW": -0.45, "RPBE": -0.41}}, {"step": "Sc(s) + Al* → ScAl(s)", "reaction_energy_eV": {"rev-vdW-DF2": -1.0, "r²SCAN+rVV10": -1.02, "optB88-vdW": -0.94, "RPBE": -0.97}}, {"step": "1/2 ScAl(s) + Al* → 1/2 Al3Sc(s)", "times": "2", "reaction_energy_eV": {"rev-vdW-DF2": -0.53, "r²SCAN+rVV10": -0.54, "optB88-vdW": -0.47, "RPBE": -0.54}}]}, {"dose": "Al(CH3)3", "sum": "6 Al(s) + 3 Al(CH3)3(g) → 9 Al(CH3)*", "steps": [{"step": "Al(CH3)3(g) → Al(CH3)3*", "times": "3", "rev-vdW-DF2": [-1.07, 0.0, 5.0, 4.9, 4.9], "r²SCAN+rVV10": [-1.15, 0.0, 5.0, 4.9, 4.9], "optB88-vdW": [-1.11, 0.0, 5.0, 4.9, 4.9], "RPBE": [-0.2, 0.0, 1.9, 1.7, 1.6]}, {"step": "Al(CH3)3* → Al(CH3)2* + CH3*", "times": "3", "rev-vdW-DF2": [-0.35, 0.21, 9.8, 10.2, 10.4], "r²SCAN+rVV10": [-0.42, 0.16, 10.3, 10.6, 10.8], "optB88-vdW": [-0.3, 0.25, 9.4, 9.8, 10.1], "RPBE": [-0.28, 0.3, 8.8, 9.4, 9.8], "bonds_at_the_saddle": "Al–C 2.40 Å", "log10_prefactor": 12.0}, {"step": "Al(CH3)2* → Al(CH3)* + CH3*", "times": "3", "rev-vdW-DF2": [0.06, 0.84, 3.7, 5.2, 6.3], "r²SCAN+rVV10": [-0.02, 0.79, 4.1, 5.6, 6.6], "optB88-vdW": [0.08, 0.87, 3.3, 4.9, 6.0], "RPBE": [0.09, 0.89, 3.2, 4.8, 5.9], "bonds_at_the_saddle": "Al–C 2.23 Å", "log10_prefactor": 12.6}, {"step": "Al(s) → Al*", "times": "6", "reaction_energy_eV": {"rev-vdW-DF2": 0.05, "r²SCAN+rVV10": 0.04, "optB88-vdW": -0.02, "RPBE": 0.1}}, {"step": "Al* + CH3* → Al(CH3)*", "times": "6", "rev-vdW-DF2": [-0.27, 0.94, 4.8, 6.4, 7.6], "r²SCAN+rVV10": [-0.29, 1.08, 3.3, 5.3, 6.6], "optB88-vdW": [-0.29, 0.91, 5.1, 6.7, 7.9], "RPBE": [-0.53, 0.86, 5.6, 7.2, 8.3], "bonds_at_the_saddle": "Al–C 3.01 Å", "log10_prefactor": 14.7}]}, {"dose": "H2", "sum": "9 Al(CH3)* → 6 Al(s) + 3 Al* + 9/2 C2H4(g) + 9/2 H2(g)", "steps": [{"step": "Al(CH3)* → Al* + CH3*", "times": "9", "rev-vdW-DF2": [0.27, 1.21, 1.0, 3.1, 4.7], "r²SCAN+rVV10": [0.29, 1.36, -0.7, 1.8, 3.5], "optB88-vdW": [0.29, 1.19, 1.2, 3.3, 4.8], "RPBE": [0.53, 1.39, -0.9, 1.6, 3.3], "bonds_at_the_saddle": "Al–C 3.01 Å", "log10_prefactor": 13.8}, {"step": "CH3* → CH2* + H*", "times": "9", "rev-vdW-DF2": [-0.32, 0.99, 3.8, 5.4, 6.5], "r²SCAN+rVV10": [-0.38, 1.02, 3.5, 5.1, 6.3], "optB88-vdW": [-0.34, 1.04, 3.2, 4.9, 6.1], "RPBE": [-0.17, 1.11, 2.5, 4.3, 5.6], "bonds_at_the_saddle": "C–H 1.59 Å", "log10_prefactor": 14.1}, {"step": "CH2* → CH* + H*", "times": "9", "rev-vdW-DF2": [0.47, 1.29, 1.1, 3.2, 4.7], "r²SCAN+rVV10": [0.41, 1.38, 0.0, 2.3, 4.0], "optB88-vdW": [0.41, 1.29, 1.0, 3.2, 4.7], "RPBE": [0.58, 1.33, 0.6, 2.8, 4.4], "bonds_at_the_saddle": "C–H 1.71 Å", "log10_prefactor": 14.5}, {"step": "2 CH* → C2H2*", "times": "9/2", "rev-vdW-DF2": [-0.45, 0.61, 6.1, 7.3, 8.1], "r²SCAN+rVV10": [-0.24, 0.81, 3.9, 5.5, 6.5], "optB88-vdW": [-0.34, 0.67, 5.4, 6.7, 7.6], "RPBE": [-0.64, 0.54, 6.8, 7.9, 8.6], "bonds_at_the_saddle": "C–C 2.39 Å", "log10_prefactor": 12.6}, {"step": "C2H2* + H* → CH2CH*", "times": "9/2", "rev-vdW-DF2": [0.28, 0.72, 5.4, 6.8, 7.7], "r²SCAN+rVV10": [0.3, 0.78, 4.7, 6.2, 7.2], "optB88-vdW": [0.32, 0.78, 4.8, 6.2, 7.3], "RPBE": [0.27, 0.73, 5.3, 6.6, 7.6], "bonds_at_the_saddle": "C–H 1.44 Å", "log10_prefactor": 13.1}, {"step": "CH2CH* + H* → C2H4*", "times": "9/2", "rev-vdW-DF2": [-0.2, 0.81, 4.3, 5.8, 6.9], "r²SCAN+rVV10": [-0.21, 0.88, 3.6, 5.2, 6.4], "optB88-vdW": [-0.18, 0.85, 3.9, 5.5, 6.6], "RPBE": [-0.33, 0.76, 4.8, 6.3, 7.3], "bonds_at_the_saddle": "C–H 1.74 Å", "log10_prefactor": 13.0}, {"step": "C2H4* → C2H4(g)", "times": "9/2", "rev-vdW-DF2": [0.99, 0.99, 6.5, 8.3, 9.5], "r²SCAN+rVV10": [1.14, 1.14, 4.9, 6.9, 8.3], "optB88-vdW": [0.96, 0.96, 6.8, 8.5, 9.7], "RPBE": [0.26, 0.26, 13.0, 13.1, 13.1], "log10_prefactor": 17.0}, {"step": "2 H* → H2*", "times": "9/2", "values": "as above"}, {"step": "H2* → H2(g)", "times": "9/2", "values": "as above"}, {"step": "Al* → Al(s)", "times": "6", "reaction_energy_eV": {"rev-vdW-DF2": -0.05, "r²SCAN+rVV10": -0.04, "optB88-vdW": 0.02, "RPBE": -0.1}}]}]}, "competing_reactions": {"fastest_steps_of_each_reactant_and_ligand": {"Sc(N(CH3)2)3*": [{"step": "Sc(N(CH3)2)3* → Sc(CH3NCH2)(N(CH3)2)2* + H*", "values": "as above"}, {"step": "Sc(N(CH3)2)3* → Sc(N(CH3)2)2* + N(CH3)2*", "rev-vdW-DF2": [0.18, 0.74, 6.0, 7.3, 8.3], "r²SCAN+rVV10": [0.12, 0.74, 6.0, 7.3, 8.3], "optB88-vdW": [0.27, 0.82, 5.2, 6.6, 7.7], "RPBE": [0.24, 0.48, 8.8, 9.6, 10.2], "bonds_at_the_saddle": "Sc–N 3.93 Å", "log10_prefactor": 13.8}, {"step": "Sc(N(CH3)2)3* + H* → Sc(N(CH3)2)2* + HN(CH3)2*", "note": "Its top is the highest of several saddles.", "rev-vdW-DF2": [0.24, 1.01, 3.2, 5.1, 6.4], "r²SCAN+rVV10": [0.19, 1.06, 2.7, 4.6, 6.0], "optB88-vdW": [0.39, 1.1, 2.2, 4.3, 5.7], "RPBE": [0.05, 0.94, 4.0, 5.7, 7.0], "bonds_at_the_saddle": "Sc–N 2.13 Å, N–H 1.54 Å", "log10_prefactor": 14.0}, {"step": "Sc(N(CH3)2)3* → Sc(N(CH3)2)3(g)", "rev-vdW-DF2": [2.76, 2.76, -8.5, -3.6, -0.1], "r²SCAN+rVV10": [2.94, 2.94, -10.4, -5.2, -1.5], "optB88-vdW": [2.93, 2.93, -10.4, -5.1, -1.4], "RPBE": [0.75, 0.75, 12.9, 13.1, 13.1], "log10_prefactor": 20.7}], "Al(CH3)3*": [{"step": "Al(CH3)3* → Al(CH3)2* + CH3*", "values": "as above"}, {"step": "Al(CH3)3* → Al(CH3)3(g)", "rev-vdW-DF2": [1.07, 1.07, 6.8, 8.6, 9.9], "r²SCAN+rVV10": [1.15, 1.15, 5.9, 7.9, 9.3], "optB88-vdW": [1.11, 1.11, 6.4, 8.3, 9.6], "RPBE": [0.2, 0.2, 13.0, 13.1, 13.1], "log10_prefactor": 18.1}], "H2*": [{"step": "H2* → H2(g)", "values": "as above"}, {"step": "H2* → 2 H*", "note": "Its top is the highest of several saddles.", "rev-vdW-DF2": [-0.59, 0.46, 8.2, 8.9, 9.3], "r²SCAN+rVV10": [-0.71, 0.43, 8.6, 9.2, 9.6], "optB88-vdW": [-0.6, 0.5, 7.8, 8.5, 9.1], "RPBE": [-0.52, 0.52, 7.7, 8.4, 8.9], "bonds_at_the_saddle": "H–H 1.01 Å", "log10_prefactor": 12.9}], "N(CH3)2*": [{"step": "N(CH3)2* → CH3NCH2* + H*", "rev-vdW-DF2": [-0.46, 0.77, 6.2, 7.4, 8.2], "r²SCAN+rVV10": [-0.55, 0.83, 5.5, 6.8, 7.7], "optB88-vdW": [-0.45, 0.81, 5.7, 7.0, 7.8], "RPBE": [-0.24, 0.92, 4.6, 6.0, 7.0], "bonds_at_the_saddle": "C–H 1.75 Å", "log10_prefactor": 14.1}], "CH3*": [{"step": "CH3* → CH2* + H*", "values": "as above"}, {"step": "CH3* → CH3(g)", "rev-vdW-DF2": [2.17, 2.17, -5.7, -1.9, 0.8], "r²SCAN+rVV10": [2.07, 2.07, -4.6, -1.0, 1.6], "optB88-vdW": [2.15, 2.15, -5.4, -1.6, 1.0], "RPBE": [1.66, 1.66, -0.2, 2.7, 4.6], "log10_prefactor": 17.2}]}, "the_precursor_alone": {"about": "One dose and purge of the precursor on the clean face at 400 °C, in rev-vdW-DF2's simulation.", "gases_given_off_less_taken_up_per_nm2": {"H2(g)": 14, "[Sc(N(CH3)2)3]2(g)": -0.7, "Sc(N(CH3)2)3(g)": -0.15, "C2H4(g)": 0.054, "C2H2(g)": 0.029, "HCN(g)": 0.025, "CH3NCH2(g)": 0.014}, "left_on_each_nm2": {"N*": 4.6, "C2*": 4.2, "C*": 0.7, "Al*": 0.072}, "one_of_its_routes": "4 Al3Sc(s) + [Sc(N(CH3)2)3]2(g) → 6 ScAl2(s) + 18 H2(g) + 6 C2* + 6 N*", "steps": [{"step": "[Sc(N(CH3)2)3]2(g) → 2 Sc(N(CH3)2)3*", "rev-vdW-DF2": [-3.09, 0.0, 3.6, 3.6, 3.6], "r²SCAN+rVV10": [-3.24, 0.0, 3.6, 3.6, 3.6], "optB88-vdW": [-3.27, 0.0, 3.6, 3.6, 3.6], "RPBE": [-0.07, 0.0, -6.4, -7.7, -9.3]}, {"step": "Sc(N(CH3)2)3* → Sc(CH3NCH2)(N(CH3)2)2* + H*", "times": "2", "values": "as above"}, {"step": "Sc(CH3NCH2)(N(CH3)2)2* → Sc(N(CH3)2)2* + CH3NCH2*", "times": "2", "values": "as above"}, {"step": "Sc(N(CH3)2)2* → Sc(CH3NCH2)(N(CH3)2)* + H*", "times": "2", "values": "as above"}, {"step": "Sc(CH3NCH2)(N(CH3)2)* → Sc(N(CH3)2)* + CH3NCH2*", "times": "2", "values": "as above"}, {"step": "Sc(N(CH3)2)* → Sc(CH3NCH2)* + H*", "times": "2", "values": "as above"}, {"step": "Sc(CH3NCH2)* → Sc* + CH3NCH2*", "times": "2", "values": "as above"}, {"step": "CH3NCH2* → CH3NCH* + H*", "times": "6", "rev-vdW-DF2": [0.09, 0.61, 7.7, 8.7, 9.3], "r²SCAN+rVV10": [0.1, 0.67, 7.1, 8.2, 8.9], "optB88-vdW": [0.07, 0.63, 7.5, 8.5, 9.2], "RPBE": [0.13, 0.65, 7.3, 8.3, 9.0], "bonds_at_the_saddle": "C–H 1.62 Å", "log10_prefactor": 14.1}, {"step": "CH3NCH* → CH3N* + CH*", "times": "6", "rev-vdW-DF2": [-0.6, 0.8, 5.4, 6.7, 7.7], "r²SCAN+rVV10": [-0.79, 0.77, 5.6, 6.9, 7.9], "optB88-vdW": [-0.72, 0.73, 6.0, 7.3, 8.2], "RPBE": [-0.42, 0.94, 3.8, 5.5, 6.6], "bonds_at_the_saddle": "C–N 2.02 Å", "log10_prefactor": 13.7}, {"step": "CH3N* → CH2N* + H*", "times": "6", "rev-vdW-DF2": [0.66, 0.95, 4.4, 5.9, 7.0], "r²SCAN+rVV10": [0.74, 1.02, 3.7, 5.3, 6.4], "optB88-vdW": [0.65, 0.98, 4.1, 5.6, 6.7], "RPBE": [0.72, 1.02, 3.6, 5.3, 6.4], "bonds_at_the_saddle": "C–H 1.79 Å", "log10_prefactor": 14.2}, {"step": "CH2N* → HCN* + H*", "times": "6", "rev-vdW-DF2": [0.25, 1.0, 3.6, 5.1, 6.3], "r²SCAN+rVV10": [0.11, 1.0, 3.5, 5.1, 6.2], "optB88-vdW": [0.2, 1.02, 3.3, 4.9, 6.1], "RPBE": [0.44, 1.08, 2.7, 4.5, 5.7], "bonds_at_the_saddle": "C–H 1.59 Å", "log10_prefactor": 13.9}, {"step": "HCN* → CH* + N*", "times": "6", "rev-vdW-DF2": [-0.53, 0.59, 7.3, 8.4, 9.1], "r²SCAN+rVV10": [-0.58, 0.62, 7.1, 8.2, 9.0], "optB88-vdW": [-0.65, 0.53, 8.0, 9.0, 9.6], "RPBE": [-0.47, 0.72, 6.0, 7.3, 8.2], "bonds_at_the_saddle": "C–N 2.14 Å", "log10_prefactor": 13.6}, {"step": "2 CH* → C2H2*", "times": "6", "values": "as above"}, {"step": "C2H2* → CHC* + H*", "times": "6", "rev-vdW-DF2": [0.38, 1.45, -0.4, 2.0, 3.7], "r²SCAN+rVV10": [0.25, 1.52, -1.2, 1.4, 3.2], "optB88-vdW": [0.35, 1.47, -0.7, 1.8, 3.5], "RPBE": [0.59, 1.52, -1.3, 1.3, 3.1], "bonds_at_the_saddle": "C–H 1.57 Å", "log10_prefactor": 14.7}, {"step": "CHC* → C2* + H*", "times": "6", "rev-vdW-DF2": [-0.21, 0.88, 5.0, 6.4, 7.5], "r²SCAN+rVV10": [-0.19, 1.01, 3.7, 5.4, 6.5], "optB88-vdW": [-0.26, 0.89, 4.9, 6.4, 7.4], "RPBE": [-0.07, 0.99, 3.9, 5.5, 6.7], "bonds_at_the_saddle": "C–H 1.58 Å", "log10_prefactor": 14.2}, {"step": "2 H* → H2*", "times": "18", "values": "as above"}, {"step": "H2* → H2(g)", "times": "18", "values": "as above"}, {"step": "Sc* → Sc(s)", "times": "2", "values": "as above"}, {"step": "Al3Sc(s) → ScAl2(s) + Al*", "times": "4", "reaction_energy_eV": {"rev-vdW-DF2": 0.48, "r²SCAN+rVV10": 0.39, "optB88-vdW": 0.41, "RPBE": 0.42}}, {"step": "1/2 Sc(s) + Al* → 1/2 ScAl2(s)", "times": "4", "reaction_energy_eV": {"rev-vdW-DF2": -0.8, "r²SCAN+rVV10": -0.86, "optB88-vdW": -0.74, "RPBE": -0.82}}]}, "by_thermodynamics": {"about": "Each reactant's most favourable overall reaction by itself or with the film, whatever its rate, among the calculated solids and this network's gases, by rev-vdW-DF2's free energy at 300 °C.", "Sc(N(CH3)2)3": {"reaction": "16/3 Al3Sc(s) + [Sc(N(CH3)2)3]2(g) → 4 Al4C3(s) + 4/3 ScH2(s) + 6 ScN(s) + 50/3 H2(g)", "electronic energy, and free energy at 200, 300 and 400 °C with each gas at 1 bar, in eV": {"rev-vdW-DF2": [-13.16, -24.7, -26.25, -27.86], "r²SCAN+rVV10": [-14.55, -26.09, -27.64, -29.25], "optB88-vdW": [-15.9, -27.44, -28.99, -30.6], "RPBE": [-5.97, -17.51, -19.07, -20.67]}, "agreement": "The functionals agree on the sign at 300 °C, where they differ by up to 9.92 eV, or 39% of its mean size."}, "Al(CH3)3": {"reaction": "Al3Sc(s) + Al(CH3)3(g) → Al4C3(s) + ScH2(s) + 7/2 H2(g)", "electronic energy, and free energy at 200, 300 and 400 °C with each gas at 1 bar, in eV": {"rev-vdW-DF2": [-0.55, -2.01, -2.15, -2.3], "r²SCAN+rVV10": [-0.65, -2.11, -2.25, -2.4], "optB88-vdW": [-0.97, -2.43, -2.57, -2.72], "RPBE": [1.2, -0.26, -0.4, -0.55]}, "agreement": "The functionals agree on the sign at 300 °C, where they differ by up to 2.17 eV, or 118% of its mean size."}, "H2": "none"}, "decomposition_in_the_gas": {"method": "Single points in Gaussian bases in our DFT code, on PBE0-D3(BJ) structures, for the single steps that a search with the learned potential OrbMol-v2 found likeliest. Saddles have transition-state theory's rates, and bonds that break without one a ceiling, from rejoining at every collision. The rates are for 10 Pa of the vapour in 100 Pa of N2, and are forward ones alone, so less is lost where the products rejoin. Surfaces, chains and routes of several steps aren't counted, and can be far faster. Against 5 measured rates of silanes' and aluminium alkyls' eliminations at high pressure, the rates were off by a mean factor of 18.1 in ωB97M-V, 19.8 in PBE0-D3(BJ) and 86.0 in r²SCAN-D4. As free-energy barriers, in ωB97M-V, 8 differences between them of over 0.2 eV (0.68 on average) were 29% off, and 100% had the right sign. So ωB97M-V missed our pass mark (tenfold, with differences under 50% off and 85% right in sign). No transition metal's rate was checked, nor the slowing at low pressure. These rates aren't in the simulation.", "Sc(N(CH3)2)3": {"fastest_at_400_°C": "Sc(N(CH3)2)3 → ScH(N(CH3)2)2 + CH3NCH2", "doubts": ["These are the rates of the route through single Sc(N(CH3)2)3 alone, and neither the vapour's rate nor a ceiling on it: at 300 °C it's mostly oligomers, which may decompose far faster by themselves."], "log10 of the calculated channels' forward rate per second at 200, 300 and 400 °C": {"ωB97M-V": [-8.9, -2.8, 1.4], "PBE0-D3(BJ)": [-10.2, -3.9, 0.6], "r²SCAN-D4": [-9.3, -3.1, 1.2], "ωB97M(2)": [-10.0, -3.7, 0.7], "CCSD(T)": [-9.9, -3.6, 0.8]}, "notes_on_the_results": {"doubts": ["The splitting of Sc2(N(CH3)2)6 isn't counted as decomposition. In ωB97M-V, under 0.1% of the formula units in 10 Pa are single Sc(N(CH3)2)3 at 100 °C, and under 0.1% at 400 °C. The total lacks their reactions with each other, and the oligomers' own channels."]}}, "Al(CH3)3": {"fastest_at_400_°C": "Al(CH3)3 → Al(CH3)2 + CH3", "log10 of a ceiling on the calculated channels' forward rate per second at 200, 300 and 400 °C": {"ωB97M-V": [-21.6, -14.8, -9.9], "PBE0-D3(BJ)": [-18.9, -12.6, -8.1], "r²SCAN-D4": [-17.6, -11.4, -7.1], "ωB97M(2)": [-21.1, -14.3, -9.6], "CCSD(T)": [-20.3, -13.7, -9.0]}}, "H2": {"fastest_at_400_°C": "H2 → 2 H", "log10 of a ceiling on the calculated channels' forward rate per second at 200, 300 and 400 °C": {"ωB97M-V": [-39.8, -31.6, -25.8], "PBE0-D3(BJ)": [-38.0, -30.1, -24.5], "r²SCAN-D4": [-39.4, -31.3, -25.6], "ωB97M(2)": [-39.8, -31.6, -25.8], "CCSD(T)": [-40.2, -31.9, -26.1]}}}}, "simulated_growth": {"about": "Simulated every 25 °C. Growth is the metal's atoms a nm² in the last cycle, and counts from 0.15. It's unlimited, as in chemical vapour deposition, if it's over 30 or if a dose of the precursor by itself still deposits over a quarter as much after 200 to 1,900 s of it, on the shared steps, which lack any traps or routes that this cycle's add. That deposit may then still be changing, by tenfold or more. What one reactant deposits otherwise is named at about that share, and etching is a net loss of the metal. Such rates assume an endless supply of gas. Self-limited growth needn't be saturated, since the cycle may clear the residues that stop a reactant by itself. A window is where growth is self-limited, the metal's share of the deposit is within 9 at.% of the film's, the precursor doesn't go on depositing with its residues, and no foreign solid is named. One is named only if it's favoured at the end of every dose (in unlimited growth, of the precursor's), among the elements and the incomplete set of compounds, nearly all binary, that were calculated. The face also has to hold over one atom a nm² of each of its foreign elements, even if only in whole ligands, so a solid may be favoured within a window too. Of several, the one that gains most for each of its atoms is named, though another may be more stable. All four functionals put every checked deposition from a halide, a carbonyl or RuO4 too far uphill, by about half of its enthalpy's mean size, so a lack of growth, or etching, may be false even where they agree.", "doubt": "Any metal from the precursor by itself grows at this compound face's rates, though it would soon cover the face, so such growth may be false. The precursor's carbon has no sink in the model's main runs, so any that stays shuts the face, and limits the growth by assumption. A lack of deposition by the precursor alone, or a window's upper end, is therefore no sign that it's stable. In the other limit, if its carbon can also become graphite with no barrier, which may be too easy, the precursor alone first goes on depositing at 550 °C in rev-vdW-DF2. Only bare C atoms and chains become graphite, so any other fragments can jam the face, and delay that by over 100 K. Near or below the simulated amounts of N*, DFT's layers rebuild the face or react, so their saturation is unsure, and a real face may go on reacting.", "rev-vdW-DF2": {"outcomes": {"50 to 100 °C": "no growth of Al3Sc, with solid ScN favoured", "125 to 325 °C": "no growth of Al3Sc, with solid AlN favoured", "350 °C": "no growth of Al3Sc, with solid AlN favoured; the co-reactant by itself, from the clean face, goes on depositing its own metal", "375 to 500 °C": "the cycles deposit an excess of the co-reactant's metal, with solid AlN favoured; the co-reactant by itself, from the clean face, goes on depositing its own metal", "525 to 625 °C": "the cycles deposit an excess of the co-reactant's metal, off the film's composition, with solid AlN favoured; the co-reactant by itself, from the clean face, goes on depositing its own metal", "650 °C": "the cycles deposit an excess of the co-reactant's metal, off the film's composition, with solid C favoured; the co-reactant by itself, from the clean face, goes on depositing its own metal"}, "°C": [100, 150, 200, 250, 300, 350, 400], "Sc in a cycle": [0, 0.0082, 0, 0, 0, 0, 0.0054], "Al in a cycle": [0.014, 0.07, 0.13, 0.19, 0.15, 0.49, 4.1], "Sc from the precursor alone, with no sink for its carbon": [0, 0, 0, 0, 0, 0, 0], "Sc from the precursor alone, if its residues can form solids, and its carbon graphite, with no barrier": [0, 0.019, 0, 0.0078, 0, 0, 0], "atoms from Al(CH3)3 alone, in one dose after a long exposure of the clean face": [0, 0, 0, 0, 0.026, 0.24, 0.6], "still_changing_in_the_last_cycle": "75 and 150 to 200 °C", "C left in broken ligands by its first dose": [6.0, 8.7, 9.0, 9.2, 9.2, 9.1, 9.1], "at_350_°C_where_the_cycles_give_no_growth": {"left_on_each_nm2": {"Al*": 14, "N*": 13, "C2*": 0.45, "C*": 0.23}, "most_limiting_step": "The face is still slowly filling with N, of which the doses remove less than they bring."}}, "r²SCAN+rVV10": {"outcomes": {"50 to 125 °C": "no growth of Al3Sc, with solid ScN favoured", "150 to 250 °C": "no growth of Al3Sc, with solid AlN favoured", "275 to 575 °C": "the cycles deposit an excess of the co-reactant's metal, with solid AlN favoured; the co-reactant by itself, from the clean face, goes on depositing its own metal", "600 to 650 °C": "the cycles deposit an excess of the co-reactant's metal, off the film's composition, with solid AlN favoured; the co-reactant by itself, from the clean face, goes on depositing its own metal"}, "°C": [100, 150, 200, 250, 300, 350, 400], "Sc in a cycle": [0, 0, 0, 0, 0, 0, 0], "Al in a cycle": [0.0063, 0, 0.39, 0.9, 2.5, 10, 70], "Sc from the precursor alone, with no sink for its carbon": [0.011, 0, 0, 0, 0, 0, 0], "Sc from the precursor alone, if its residues can form solids, and its carbon graphite, with no barrier": [0.011, 0, 0.022, 0, 0.022, 0, 0], "atoms from Al(CH3)3 alone, in one dose after a long exposure of the clean face": [0, 0, 0, 0.042, 0.8, 7.5, 6.7], "still_changing_in_the_last_cycle": "100 and 200 to 225 °C", "C left in broken ligands by its first dose": [5.8, 7.6, 8.5, 8.8, 9.0, 8.9, 8.8], "at_250_°C_where_the_cycles_give_no_growth": {"left_on_each_nm2": {"Al*": 14, "N*": 8.6, "Al(CH3)*": 1.8, "C*": 1.4}, "most_limiting_step": "The face is still slowly filling with N, of which the doses remove less than they bring."}}, "optB88-vdW": {"outcomes": {"50 to 125 °C": "no growth of Al3Sc, with solid ScN favoured", "150 to 325 °C": "no growth of Al3Sc, with solid AlN favoured", "350 to 375 °C": "no growth of Al3Sc, with solid AlN favoured; the co-reactant by itself, from the clean face, goes on depositing its own metal", "400 to 550 °C": "the cycles deposit an excess of the co-reactant's metal, with solid AlN favoured; the co-reactant by itself, from the clean face, goes on depositing its own metal", "575 to 650 °C": "the cycles deposit an excess of the co-reactant's metal, off the film's composition, with solid AlN favoured; the co-reactant by itself, from the clean face, goes on depositing its own metal"}, "°C": [100, 150, 200, 250, 300, 350, 400], "Sc in a cycle": [0, 0, 0, 0, 0, 0, 0.0084], "Al in a cycle": [0, 0.0073, 0, 0, 0, 0.085, 2.8], "Sc from the precursor alone, with no sink for its carbon": [0, 0, 0, 0, 0, 0, 0], "Sc from the precursor alone, if its residues can form solids, and its carbon graphite, with no barrier": [0, 0.017, 0, 0.014, 0, 0, 0], "atoms from Al(CH3)3 alone, in one dose after a long exposure of the clean face": [0, 0, 0, 0, 0.019, 0.17, 0.97], "still_changing_in_the_last_cycle": "175 and 425 to 475 °C", "C left in broken ligands by its first dose": [5.9, 8.6, 8.9, 9.2, 9.2, 9.1, 9.1], "at_375_°C_where_the_cycles_give_no_growth": {"left_on_each_nm2": {"Al*": 14, "N*": 5.9, "C2*": 3.4, "C*": 0.91}, "most_limiting_step": "The face is still slowly filling with N, of which the doses remove less than they bring."}}, "RPBE": {"outcomes": {"50 °C": "no growth of Al3Sc, with solid ScH2 favoured", "75 °C": "no growth of Al3Sc", "100 to 175 °C": "no growth of Al3Sc, with solid C favoured", "200 °C": "no growth of Al3Sc, with solid C favoured; the precursor by itself deposits more if its residues can form Sc2C", "225 to 275 °C": "no growth of Al3Sc; the precursor by itself deposits more if its residues can form Sc2C", "300 to 650 °C": "growth; the co-reactant by itself, from the clean face, goes on depositing its own metal; the precursor by itself deposits more if its residues can form Sc2C"}, "°C": [100, 150, 200, 250, 300, 350, 400], "Sc in a cycle": [0, 0, 0.012, 0.04, 0.18, 0.34, 0.64], "Al in a cycle": [0, -0.028, 0.039, 0.12, 0.55, 1.0, 1.9], "Sc from the precursor alone, with no sink for its carbon": [0.013, 0.019, 0.015, 0, 0.02, 0.015, 0.015], "the same if its residues can form solids": [0.013, 0.019, 0.64, 3.5, 5.1, 4.1, 3.2], "Sc from the precursor alone, if its residues can form solids, and its carbon graphite, with no barrier": [0.013, 0.019, 0.68, 3.5, 5.2, 4.1, 3.2], "atoms from Al(CH3)3 alone, in one dose after a long exposure of the clean face": [0, -0.021, 0.0085, 0, 0.16, 0.92, 1.9], "still_changing_in_the_last_cycle": "150 to 200 and 325 to 425 °C", "where_the_film_loses_almost_only_Al,_which_can't_last": "125 °C", "C left in broken ligands by its first dose": [0.011, 0.042, 0.079, 0.098, 0.15, 0.13, 0.15], "at_275_°C_where_the_cycles_give_no_growth": {"left_on_each_nm2": {"Al*": 7.3, "C*": 0.88, "N*": 0.062}, "most_limiting_step": "Sc(N(CH3)2)3* → Sc(N(CH3)2)2* + N(CH3)2*, in the dose and purge of Sc(N(CH3)2)3. Its barrier on the bare face is 0.48 eV. Made ten times faster both ways, it raises the growth a few cycles later from 0.091 to 0.58, the most of 28 tried that pile up no residue. Over the last 20 of 200 more cycles the mean growth is 0.51 with that haste, and 0.081 without."}}, "rev-vdW-DF2, if every adsorbate crowds every other": {"50 to 375 °C": "no growth of Al3Sc, with solid ScN favoured", "400 °C": "no growth of Al3Sc, with solid ScN favoured; the co-reactant by itself, from the clean face, goes on depositing its own metal", "425 to 450 °C": "no growth of Al3Sc, with solid AlN favoured; the co-reactant by itself, from the clean face, goes on depositing its own metal", "475 to 500 °C": "growth, with solid AlN favoured; the co-reactant by itself, from the clean face, goes on depositing its own metal", "525 to 550 °C": "unlimited growth, with solid ScN favoured; the co-reactant by itself, from the clean face, goes on depositing its own metal", "575 to 650 °C": "unlimited growth, with solid ScN favoured; a dose converts or removes nearly all of the main solid within reach, so the amounts may depend on that assumed depth; the co-reactant by itself, from the clean face, goes on depositing its own metal; the precursor by itself deposits more if its residues can form Sc2C3"}}, "one_simulated_cycle": {"about": "Cycle 100 of rev-vdW-DF2's simulation at 400 °C, on each nm². Only the largest amounts are given.", "doses": [{"dose": "Sc(N(CH3)2)3", "gases_given_off_less_taken_up": {"H2(g)": 0.045, "Sc(N(CH3)2)3(g)": -0.0054}, "left_after_its_purge": {"Al*": 14, "N*": 14, "C*": 0.11, "C2*": 0.093}, "change_in_solids": {}}, {"dose": "Al(CH3)3", "gases_given_off_less_taken_up": {"CH3(g)": 11, "Al(CH3)3(g)": -7.6, "AlH(CH3)2(g)": 2.9, "H2(g)": 2.8, "C2H2(g)": 0.95}, "left_after_its_purge": {"Al*": 14, "N*": 14, "Al(CH3)*": 2.3, "C2*": 0.86, "C*": 0.12}, "change_in_solids": {"Al(s)": 2.4}}, {"dose": "H2", "gases_given_off_less_taken_up": {"C2H2(g)": 1.1, "Al(CH3)3(g)": 0.55, "H2(g)": -0.2, "C2H4(g)": 0.028, "AlH(CH3)2(g)": 0.016, "CH3(g)": 0.0087, "HCN(g)": 0.0058}, "left_after_its_purge": {"Al*": 14, "N*": 14, "C*": 0.16, "C2*": 0.053}, "change_in_solids": {"Al(s)": 1.8}}]}, "simulated_window_up_to_400_°C": {"rev-vdW-DF2": "none", "r²SCAN+rVV10": "none", "optB88-vdW": "none", "RPBE": "none", "agreement": "No functional has one.", "rev-vdW-DF2, if every adsorbate crowds every other": "none"}}